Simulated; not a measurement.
{"formula": "C6H18N4O7S2", "space_group": "P-1", "property": "Bader charges", "method": {"name": "r²SCAN+rVV10, with Bader's analysis of the density", "program": "our DFT code", "known_error": "In our tests on over 100 crystals, our DFT code's and VASP's mean charges of an element differed by 0.01 e in the median, and by about 0.3 e at most, in perchlorates, where our DFT code's match a calculation with all the electrons."}, "notes": ["Sites are numbered by element in the order of the structure's list, and are given only where an element's atoms differ by 0.05 e or more.", "A Bader charge is not an oxidation state: in a salt it's usually smaller, and in an alloy it also counts how the atoms share the space.", "Our own script averages the atoms' charges, and gives any maximum of the density on a bond between two like atoms of a non-metal or metalloid to those atoms.", "The remaining notes are on the crystal's structure and ground state.", "In a crystal of molecules, the gap in r²SCAN+rVV10 was typically 35 to 45% narrower than by G₀W₀ in our tests."], "structure": {"cell": {"a": 5.631, "b": 10.41, "c": 11.615, "alpha": 105.52, "beta": 101.76, "gamma": 97.95}, "sites": [["C", "2i", 0.0922, 0.3012, 0.0196], ["C", "2i", 0.1903, 0.2875, 0.3675], ["C", "2i", 0.2369, 0.6751, 0.1452], ["C", "2i", 0.3256, 0.838, 0.0343], ["C", "2i", 0.3174, 0.1794, 0.527], ["C", "2i", 0.3775, 0.6571, 0.5109], ["H", "2i", 0.0326, 0.3772, 0.086], ["H", "2i", 0.0342, 0.2039, 0.3164], ["H", "2i", 0.0945, 0.6252, 0.1786], ["H", "2i", 0.1366, 0.3591, 0.4401], ["H", "2i", 0.1441, 0.1055, 0.486], ["H", "2i", 0.1624, 0.2277, 0.0616], ["H", "2i", 0.2292, 0.3503, 0.9827], ["H", "2i", 0.2342, 0.698, 0.4632], ["H", "2i", 0.2548, 0.9142, 0.997], ["H", "2i", 0.2591, 0.3392, 0.3075], ["H", "2i", 0.2953, 0.6013, 0.0766], ["H", "2i", 0.293, 0.2663, 0.5969], ["H", "2i", 0.3191, 0.6192, 0.5817], ["H", "2i", 0.3616, 0.7576, 0.9621], ["H", "2i", 0.3971, 0.7324, 0.2199], ["H", "2i", 0.4274, 0.5778, 0.4433], ["H", "2i", 0.4627, 0.1332, 0.5661], ["H", "2i", 0.4935, 0.8826, 0.1081], ["O", "2i", 0.0562, 0.0128, 0.8735], ["O", "2i", 0.1125, 0.4872, 0.6849], ["O", "2i", 0.1319, 0.1794, 0.7609], ["O", "2i", 0.2879, 0.9157, 0.618], ["O", "2i", 0.3029, 0.5237, 0.8771], ["O", "2i", 0.4652, 0.1482, 0.2116], ["O", "2i", 0.5118, 0.5045, 0.738], ["N", "2i", 0.134, 0.7716, 0.0833], ["N", "2i", 0.2806, 0.9674, 0.3011], ["N", "2i", 0.3086, 0.5053, 0.7666], ["N", "2i", 0.3943, 0.2332, 0.4305], ["S", "2i", 0.0348, 0.9017, 0.196], ["S", "2i", 0.478, 0.0972, 0.315]], "relaxed_in": "r²SCAN+rVV10", "starting_structure": "a measured one from the Crystallography Open Database"}, "values": {"mean_charges_e": {"C": 0.21, "H": 0.11, "O": -1.03, "N": -0.74, "S": 3.5}, "charges_of_unlike_sites_e": {"H1": 0.13, "H2": 0.09, "H3": 0.13, "H4": 0.09, "H5": 0.1, "H6": 0.09, "H7": 0.11, "H8": 0.1, "H9": 0.12, "H10": 0.13, "H11": 0.12, "H12": 0.1, "H13": 0.11, "H14": 0.11, "H15": 0.08, "H16": 0.13, "H17": 0.09, "H18": 0.07, "O1": -1.36, "O2": -0.59, "O3": -1.35, "O4": -1.36, "O5": -0.6, "O6": -1.35, "O7": -0.59, "N1": -1.05, "N2": -1.76, "N3": 0.87, "N4": -1.05}, "mean_basin_volumes_Å3": {"C": 9.0, "H": 5.4, "O": 16.6, "N": 9.0, "S": 4.7}}, "ground_state": {"method": "r²SCAN+rVV10", "program": "our DFT code", "energy_above_hull_meV_per_atom": 354, "magnetic_order": "none"}, "run_times": {"this_property": ["Our DFT code, r²SCAN+rVV10 single point with Bader charges (74 atoms, 72 k-points): 77 s on 16 vCPUs (Intel Xeon)."]}}